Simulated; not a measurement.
{"fragment": "Co(CH2CHCH2)(CO)3", "formula": "CoC6H5O3", "covered_by": "N(CH3)2*, 4 in the cell, or 2.6 a nm²", "face": "CoSi(100)", "about": "Part of a network of reactions for the thermal atomic layer deposition of CoSi on itself. The slab was cut from the crystal at rev-vdW-DF2's lattice (a = 4.419 Å), and is 7.5 Å thick, with its lowest 50% of atoms held and Co and Si outermost. In rev-vdW-DF2 it had the lowest surface energy, by only 1 to 3%, of 29 endings of 6 low-index faces that aren't polar, each in its smallest cell, at chemical potentials midway between those of the film's equilibria with its two neighbouring solids. In rev-vdW-DF2's tests of this slab with Cl, CO and an adatom, a finer k-mesh than the energies' moved an energy of adsorption by up to 0.008 eV (0.5%), a wider cell (where the site was the same) by 0.005 eV (0.3%), and more held layers by 0.01 eV (0.7%), where the percentages are of those energies' mean size. The clean slab has no moment in rev-vdW-DF2, but r²SCAN+rVV10 has a magnetic state that is 20 meV an atom lower, which isn't used.", "method": "Plane-wave PAW DFT in our DFT code. rev-vdW-DF2 made the structures and vibrations, from starts that learned potentials proposed, and r²SCAN+rVV10, optB88-vdW and RPBE are single points on those structures. optB88-vdW is close kin to rev-vdW-DF2, so their agreement shows little. RPBE has no dispersion, so it binds large fragments too weakly, to the slab and to each other. A star marks what is adsorbed. Energies are electronic, with no zero-point energy unless they say so. PET-MAD ran with D3 dispersion. The slab is Co64Si64, with its lowest 64 atoms held, in a cell of 1.56 nm² by 27.5 Å, with a dipole correction. Its k-mesh is 2×2 shifted for structures and 2×2 shifted for energies, which are extrapolated from a Gaussian smearing of 0.2 eV. Each energy had a search for lower electronic states. rev-vdW-DF2's also tested for a magnet, and the other methods have spin only where it found one. In a bond or a structure the slab's atoms are marked (s) and the layer's (l), and z is from the slab's highest atom under the layer alone. Atoms count as bonded within 1.22 times the sum of their covalent radii plus 0.1 Å, and hollows of different stacking aren't told apart. Wavenumbers are with the slab held still, so by the reduced mass the stretch of a bond to one of its atoms is too low, by up to about half where that atom is much the lighter. The layer is held still too, so the stretch of a heavy atom's bond to one of its light atoms can be several times too low. The layer's copies are spectators, and whatever the equation names is added to them. Every structure has that same count, which stay whole on the slab but are arranged anew, and its energy is taken against the layer alone, as its own search arranged it, which needn't be the lowest way. What is added can squeeze the spectators into the rest of a small cell, which can cost more than on a wide face at this coverage. Only a metal atom that is added, bare or in a complex, may bond to spectators, and not if one of its ligands is their like. Any other bond to one counts as another species, and so as another step. Whether such a layer would form, or last at a process's temperature, isn't tested here.", "the_layer_alone_in_rev-vdW-DF2": {"copies_by_their_bonds": {"N to 1 Co and 1 Si": 4}}, "known_errors": ["Against 9 binding energies of H, O and small molecules on Ru, Rh and Ir, derived from measurements, the mean absolute error was 0.33 eV (29% of the mean size) in rev-vdW-DF2, 0.49 (43%) in r²SCAN+rVV10, 0.33 (29%) in optB88-vdW and 0.29 (25%) in RPBE. In rev-vdW-DF2, all of them were too strong. RPBE's error is mostly that of NH₃ and two alkanes, which it binds too weakly or not at all. In rev-vdW-DF2, 7 differences between them of over 0.2 eV (0.61 on average) were 25% off, and 100% had the right sign. So rev-vdW-DF2 missed our pass mark (0.2 eV and 25%, with differences under 50% off and 85% right in sign). Trends between faces are barely tested. No measured case had a halogen, a precursor or a large ligand, or was on Mo or a compound.", "In all 26 whole reactions that were checked against tabulated enthalpies (of metal halides, carbonyls and RuO₄), all four methods put the way from the gaseous precursor to the film too far uphill, by a mean 1.6 to 1.9 eV a molecule (47% to 57% of the mean size). Their spread doesn't show this error, and how it's shared among the steps is unknown.", "That check is of clean faces. Among spectators only two values were checked, water's binding among O on Ru and CO's barrier to burning among O on Rh (with 0.44 of a layer, against the measured 0.5), and the mean absolute error was 0.18 eV (20% of the mean size) in rev-vdW-DF2, 0.33 (37%) in r²SCAN+rVV10, 0.18 (21%) in optB88-vdW and 0.27 (30%) in RPBE. These are too few for a pass.", "A lower arrangement may exist. A fragment that is no step's reactant has seldom had such a start.", "Of 161 random states and tops on covered faces, a search twice as long from another seed found one lower by over 0.1 eV for 29 (18%), by 1.12 eV at most, and only a higher one for 25. It found one for 1 of the 2 that had none.", "In 14 random cases with no spin in the narrower cells, VASP's r²SCAN+rVV10 gave the saddles' heights over their two ends within 0.008 eV of this program's on average (1.0% of their mean size), and 0.04 eV at worst."], "search": "The learned potential PET-MAD relaxed 56 starts, and then 32 changes to the lowest. The starts brought the free molecule down onto the layer or into a hole in it, or took its poses from the clean face, so a lower form may lie behind a barrier. Another learned potential relaxed the lowest again. DFT relaxed 5 of the proposed structures.", "reaction": "Co(CH2CHCH2)(CO)3(g) → Co(CH2CHCH2)(CO)3*", "its_energy_eV": {"covered": {"rev-vdW-DF2": -1.56, "r²SCAN+rVV10": -1.96, "optB88-vdW": -1.62, "RPBE": 0.61, "range": "2.57 eV, 179% of their mean size (0.40 eV without RPBE)", "signs": "differ, but only by RPBE's"}, "clean": {"rev-vdW-DF2": -2.01, "r²SCAN+rVV10": -2.34, "optB88-vdW": -1.94, "RPBE": -0.17}}, "rise_from_the_clean_face_eV": {"rev-vdW-DF2": 0.45, "optB88-vdW": 0.32, "RPBE": 0.78, "signs": "agree"}, "entrance": "PET-MAD pressed the molecule through the layer onto the slab and lifted it off in several ways, and DFT relaxed only the highest point of the lowest one or two, with the height of its centre held and springs that keep its bonds from stretching far, which can raise it. A point whose layer then moved by over 0.8 Å is passed over, so the easiest way in may be lower. It lay 4.9 Å from the slab, and at -0.13 eV against the free molecule in rev-vdW-DF2. So no clear barrier over the gas was seen, but the potential may hide one further in. The layer moved by up to 0.3 Å in that relaxation, so a point further in may lie higher.", "in_rev-vdW-DF2": {"bonded": "Co to 1 Co and 1 Si; C to 1 Co; C to 1 Co and 1 Si; O to 1 Co", "bonded_on_the_clean_face": "Co to 2 Co and 1 Si; C to 1 Co (×2); C to 1 Co and 1 Si; O to 1 Si", "bonds_to_the_slab_Å": {"Co1–Si(s)": [2.42], "Co1–Co(s)": [2.65], "C10–Co(s)": [1.8], "C14–Co(s)": [2.01], "C14–Si(s)": [2.05], "O15–Co(s)": [2.08]}, "own_bonds_Å": {"Co1–C2": 2.11, "Co1–C5": 2.03, "C2–C5": 1.41, "Co1–C7": 2.12, "C5–C7": 1.41, "Co1–C10": 2.16, "C10–O11": 1.19, "Co1–C12": 1.76, "C12–O13": 1.16, "Co1–C14": 1.9, "C14–O15": 1.22}, "bader_charge_e": -1.05, "bader_charges_e": {"Co1": 0.54, "C2": -0.1, "C5": -0.07, "C7": -0.14, "C10": 0.7, "O11": -1.15, "C12": 0.91, "O13": -1.15, "C14": 0.28, "O15": -1.1}, "work_function_eV": {"the_layer_alone": 3.68, "with_it": 3.73}, "wavenumbers_cm-1": "51 58 79 90 98 111 139 149 162 168 221 297 325 330 359 367 380 403 409 450 472 489 509 515 568 782 796 905 918 950 967 1011 1203 1216 1389 1459 1489 1560 1774 1952 3035 3041 3089 3127 3134", "to_the_nearest_spectators_Å": ["O15–H(l) 2.27", "O11–H(l) 2.78", "O15–C(l) 3.20"], "structure_Å": "Co1 0.00 0.00 2.16; C2 -0.42 0.51 4.16; H3 -0.71 -0.28 4.85; H4 -1.10 1.35 4.10; C5 0.95 0.65 3.83; H6 1.68 -0.06 4.21; C7 1.30 1.55 2.79; H8 0.76 2.49 2.66; H9 2.32 1.54 2.40; C10 1.82 -1.09 1.75; O11 2.51 -1.53 2.61; C12 -0.89 -1.48 2.47; O13 -1.51 -2.42 2.77; C14 -1.17 1.36 1.54; O15 -1.80 2.29 2.01; Si(s) -0.73 0.26 -0.13; Co(s) 1.42 -0.73 0.04; Co(s) -1.74 2.43 -0.06; H(l) -0.58 4.20 1.83; H(l) 5.16 -0.80 3.07; C(l) -3.51 4.98 2.34"}, "doubts": ["Some of these results are doubtful; see the notes after them."], "notes_on_the_results": {"doubts": ["In rev-vdW-DF2 2 of 5 starts of Co(CH2CHCH2)(CO)3* didn't stay as they were. The lowest of those became Co(CH2CHCH2)(CO)2* + CO*, 0.18 eV above the given state, which may be short-lived.", "Co(CH2CHCH2)(CO)3* on the clean face has a moment, but r²SCAN+rVV10 would make the whole slab a magnet. So that method ran without spin, and its energy includes rev-vdW-DF2's change with spin, of -0.00 eV.", "In rev-vdW-DF2 2 of 6 starts of Co(CH2CHCH2)(CO)3* on the clean face didn't stay as they were. The lowest of those became Co(CH2CHCH2)(CO)2* + CO*, 0.00 eV below the given state, which may be short-lived."]}, "run_times": ["a search for a fragment's layers with the learned potential PET-MAD (218 atoms): 4,322 s on 16 vCPUs (AMD EPYC).", "anneals by molecular dynamics, and relaxations with a learned potential, and not DFT (164 atoms): 59 s on one shared H100.", "relaxations with a learned potential, and not DFT, 2 runs (164 to 179 atoms): 1 to 2 s each on one shared H100.", "rev-vdW-DF2 relaxation of a slab in our DFT code, 9 runs (164 to 179 atoms): 173 to 3,956 s each on 16 vCPUs (AMD EPYC, Intel Xeon).", "rev-vdW-DF2 single point on a slab in our DFT code, with a search for lower electronic states, 7 runs (164 to 179 atoms): 114 to 7,375 s each on 16 vCPUs (AMD EPYC, Intel Xeon).", "a search for a fragment's poses with the learned potential PET-MAD (143 atoms): 3,067 s on 16 vCPUs (AMD EPYC).", "a search for a fragment's poses among spectators with the learned potential PET-MAD (179 atoms): 2,434 s on 16 vCPUs (Intel Xeon).", "r²SCAN+rVV10 single point on a slab in our DFT code, with a search for lower electronic states, 4 runs (164 to 179 atoms): 247 to 778 s each on 16 vCPUs (AMD EPYC, Intel Xeon).", "optB88-vdW single point on a slab in our DFT code, with a search for lower electronic states, 4 runs (164 to 179 atoms): 70 to 182 s each on 16 vCPUs (AMD EPYC, Intel Xeon).", "RPBE single point on a slab in our DFT code, with a search for lower electronic states, 4 runs (164 to 179 atoms): 48 to 96 s each on 16 vCPUs (AMD EPYC, Intel Xeon).", "rev-vdW-DF2 force constants of an adsorbate by finite differences in our DFT code, 3 runs (179 atoms): 1,157 to 1,355 s each on 16 vCPUs (AMD EPYC, Intel Xeon).", "rev-vdW-DF2 relaxation with a molecule's height held in our DFT code, with the learned potential PET-MAD choosing the steps, 2 runs (179 atoms): 329 to 331 s each on 16 vCPUs (AMD EPYC)."]}